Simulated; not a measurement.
{"formula": "HfZrSe4", "space_group": "C2/m", "property": "relaxed structure and formation energy", "method": {"name": "r²SCAN+rVV10", "program": "dft", "known_error": "On layered crystals in our tests, it missed measured formation enthalpies by 0.08 eV per atom and volumes by 1.9% on average. Its competing phases and elements may have used one too. Put on one zero, their energies agreed within 0.13 meV per atom in nine of ten, but about one magnetic run in fifty ended in another state."}, "notes": ["A learned potential took the relaxation's first steps, and DFT finished it. No distortion of lower symmetry was looked for, except any that an order of spins or orbitals brings, so the crystal may be unstable against one.", "The values with spin–orbit coupling rest on a further run, with no atom moved. All the others leave it out.", "The hull is built from a list of measured and predicted phases of these elements, in the same method. Most of those were relaxed by a learned potential and then loosely by DFT, which in a few left the potential's cell as it was.", "In our tests the cohesive energies of 22 transition metals missed by 0.4 eV per atom on average, and a compound carries its elements' errors in proportion.", "A label such as Se1 counts that element's sites, in the structure's order.", "The formation energy is relative to hcp Hf, ω-Zr (lower in r²SCAN+rVV10 than its usual form) and trigonal Se.", "With spin–orbit coupling a gap in r²SCAN+rVV10 is usually too narrow, so it needn't be nearer the real one than the gap without."], "caution": "Some of these results are doubtful; see the notes after them.", "structure": {"cell": {"a": 12.894, "b": 3.772, "c": 6.534, "beta": 99.74}, "sites": [["Hf", "2a", 0, 0, 0], ["Zr", "2d", 0, 0.5, 0.5], ["Se", "4i", 0.1232, 0, 0.3718], ["Se", "4i", 0.3773, 0, 0.1231]], "relaxed_in": "r²SCAN+rVV10", "before_relaxation": {"source": "a calculated one from the Alexandria database", "space_group": "C2/m", "cell": {"a": 14.085, "b": 3.787, "c": 6.557, "beta": 97.75}, "sites": [["Hf", "2a", 0, 0, 0], ["Zr", "2d", 0, 0.5, 0.5], ["Se", "4i", 0.1137, 0, 0.3631], ["Se", "4i", 0.3869, 0, 0.1309]]}}, "values": {"formation_energy_eV_per_atom": -1.548, "energy_above_hull_meV_per_atom": 10, "cohesive_energy_eV_per_atom": 5.46, "band_gap_eV": 0.59, "gap_is_direct": false, "least_direct_gap_eV": 0.73, "density_g_per_cm3": 6.21, "volume_Å3_per_atom": 26.1, "magnetic_order": "none", "formation_energy_with_spin_orbit_eV_per_atom": -1.547, "band_gap_with_spin_orbit_eV": 0.43, "least_direct_gap_with_spin_orbit_eV": 0.57, "dimensions_of_bonding": 2, "is_polar": false, "nearest_neighbours_Å": {"Hf–Se": 2.67, "Zr–Se": 2.69}, "neighbours": {"Hf": "6 Se at 2.67 Å [HfSe₆ octahedron]", "Zr": "6 Se at 2.69 Å [ZrSe₆ octahedron]", "Se1": "1 Hf at 2.67 Å and 2 Zr at 2.69 Å", "Se2": "2 Hf at 2.67 Å and 1 Zr at 2.69 Å"}, "shortest_distances_of_other_pairs_Å": {"Hf–Hf": 3.77, "Hf–Zr": 3.77, "Zr–Zr": 3.77}, "lowest_mixture_of_other_formulas": [{"formula": "HfSe2", "space_group": "P-3m1", "share_of_atoms": 0.5, "formation_energy_eV_per_atom": -1.545, "structure_is_from": "the Materials Project"}, {"formula": "ZrSe2", "space_group": "P-3m1", "share_of_atoms": 0.5, "formation_energy_eV_per_atom": -1.57, "structure_is_from": "the Materials Project"}], "energy_above_that_mixture_meV_per_atom": 10}, "notes_on_the_results": {"notes": ["With a gap as narrow as this crystal's, r²SCAN+rVV10 can put the wrong valley lowest, as it does in Ge.", "Through its 6 Se, Hf shares edges with 2 Hf and 4 Zr. Through its 6 Se, Zr shares edges with 4 Hf and 2 Zr.", "The strongest bonds, judged by their lengths, form layers, and the shortest contact between those is Se–Se at 3.89 Å.", "Another structure of this formula, one built by analogy in space group P2/m, lies 9 meV per atom below the crystal. That structure has a formation energy of −1.557 eV per atom and 25.4 Å³ per atom, and is listed with 6 atoms in its primitive cell. On its own mesh of k-points, that structure's gap is 0.7 eV in r²SCAN+rVV10 (a full calculation, which looks between those k-points, may find it up to 1 eV narrower, or closed).", "No moments survive from a start with parallel spins.", "The band gap is indirect, from Γ to the zone-boundary point k = (1, 0, 0). The least direct gap lies at the zone-boundary point k = (1, 0, 0). Here k is in the reciprocal axes of the conventional cell.", "At its size, the gap in r²SCAN+rVV10 is typically 20 to 40% too narrow, by our tests, and can be under half the real one."]}, "run_times": {"relaxation_and_ground_state": ["The learned potential PET-MAD, first guess at the structure, which DFT may not use (6 atoms): 16 s on 4 vCPUs (AMD EPYC).", "r²SCAN+rVV10 single point, 3 runs (6 atoms): from 8 s (80 k-points) to 16 s (288 k-points) on 4 vCPUs (AMD EPYC), summing to 37 s.", "r²SCAN+rVV10 relaxation, 2 runs (6 atoms): 12 s (128 k-points, 6 steps) and 14 s (240 k-points, 4 steps) on 16 vCPUs (AMD EPYC).", "r²SCAN+rVV10 single point with band energies (6 atoms, 128 k-points, bands at 214 k-points): 15 s on 16 vCPUs (AMD EPYC).", "r²SCAN+rVV10 single point with band energies (6 atoms, 128 k-points, bands at 35 k-points): 11 s on 4 vCPUs (AMD EPYC).", "r²SCAN+rVV10+SOC single point with band energies, 2 runs (6 atoms, 80 k-points): 13 s (bands at 11 k-points) and 16 s (with a search for the band edges over many further k-points) on 16 vCPUs (AMD EPYC).", "Together these used 23 vCPU-minutes."]}}